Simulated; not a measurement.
{"formula": "K2FeCl4", "space_group": "P2_1", "property": "relaxed structure and formation energy", "method": {"name": "r²SCAN+U+rVV10 (U = 2.5 eV on Fe)", "program": "dft", "known_error": "On oxides and halides with a U in our tests, it missed measured formation enthalpies by 0.03 eV per atom and volumes by 2% on average. Its competing phases and elements may have used any of our builds. Put on one zero, their energies agreed within 0.13 meV per atom in nine of ten, but about one magnetic run in fifty ended in another state."}, "notes": ["A learned potential took the relaxation's first steps, and DFT finished it. No distortion of lower symmetry was looked for, except any that an order of spins or orbitals brings, so the crystal may be unstable against one.", "The hull is built from a list of measured and predicted phases of these elements, in the same method. Most of those were relaxed by a learned potential and then loosely by DFT, which in a few left the potential's cell as it was.", "The energies of the metals with a U, and of O₂, F₂ and Cl₂, each have a shift that is fitted to measured formation enthalpies.", "A label such as K1 counts that element's sites, in the structure's order.", "The formation energy is relative to bcc K, Fe's fitted energy and Cl₂'s fitted energy.", "In our tests on five chlorides and bromides, the gap in r²SCAN with a U was up to 1.5 eV too narrow.", "r²SCAN+U+rVV10 can choose the wrong magnetic order, or give one to a crystal that really has none.", "With a U, an order of the d orbitals can distort a crystal far more than it really does."], "caution": "Some of these results are doubtful; see the notes after them.", "values": {"formation_energy_eV_per_atom": -1.791, "energy_above_hull_meV_per_atom": 41, "band_gap_eV": 2.98, "gap_is_direct": true, "least_direct_gap_eV": 2.98, "density_g_per_cm3": 2.32, "volume_Å3_per_atom": 28.22, "magnetic_order": "antiferromagnetic", "kind_of_order_is_decided_in_this_method": false, "net_moment_μB_per_formula_unit": 0.0, "dimensions_of_bonding": 3, "is_polar": true, "nearest_neighbours_Å": {"Fe–Cl": 2.3, "K–Cl": 3.11}, "neighbours": {"K1": "7 Cl at 3.11 to 3.31 Å", "K2": "7 Cl at 3.11 to 3.35 Å [1 more Cl at 3.98 Å]", "Fe": "4 Cl (2 at 2.30, 1 at 2.32 and 1 at 2.34 Å) [FeCl₄ tetrahedron, angles 98 to 117°]", "Cl1 and Cl2": "1 Fe at 2.32 to 2.34 Å and 4 K at 3.11 to 3.23 Å", "Cl3 and Cl4": "1 Fe at 2.30 Å and 3 K at 3.11 to 3.35 Å"}, "shortest_distances_of_other_pairs_Å": {"K–Fe": 3.66}, "lowest_mixture_of_other_formulas": [{"formula": "KFeCl3", "space_group": "Pnma", "share_of_atoms": 0.714, "formation_energy_eV_per_atom": -1.671, "structure_is_from": "the Materials Project"}, {"formula": "KCl", "space_group": "Fm-3m", "share_of_atoms": 0.286, "formation_energy_eV_per_atom": -2.232, "structure_is_from": "the Materials Project"}], "energy_above_that_mixture_meV_per_atom": 41}, "structure": {"cell": {"a": 7.003, "b": 7.019, "c": 8.488, "beta": 108.73}, "sites": [["K", "2a", 0.2092, 0, 0.0542], ["K", "2a", 0.2651, 0.9931, 0.5657], ["Fe", "2a", 0.2387, 0.522, 0.8035], ["Cl", "2a", 0.0079, 0.261, 0.2613], ["Cl", "2a", 0.0258, 0.2604, 0.7441], ["Cl", "2a", 0.4186, 0.5734, 0.0791], ["Cl", "2a", 0.4227, 0.5394, 0.6231]], "relaxed_in": "r²SCAN+U+rVV10 (U = 2.5 eV on Fe)", "before_relaxation": {"source": "a calculated one from the Alexandria database", "space_group": "P2_1/m", "cell": {"a": 7.16, "b": 7.227, "c": 8.76, "beta": 108.33}, "sites": [["K", "2e", 0.2084, 0.25, 0.0492], ["K", "2e", 0.271, 0.25, 0.5685], ["Fe", "2e", 0.7649, 0.25, 0.1998], ["Cl", "2e", 0.5711, 0.25, 0.3639], ["Cl", "2e", 0.591, 0.25, 0.9312], ["Cl", "4f", 0.0177, 0.5048, 0.7418]]}}, "notes_on_the_results": {"notes": ["The lowest orders that were compared lie within 1 meV per magnetic atom of each other, so in this method the crystal would order only below about 10 K, if at all, unless other pairs of spins couple more strongly.", "The crystal's relaxation began in space group P2_1/m with 14 atoms in the primitive cell, and didn't keep that symmetry.", "Another structure of this formula, one built by analogy with a form of K₂CoCl₄, in space group P2_1/c, lies 9 meV per atom below the crystal. That structure has a formation energy of −1.800 eV per atom and 27.6 Å³ per atom, and is listed with 28 atoms in its primitive cell. On its own mesh of k-points, that structure's gap is 3.0 eV in r²SCAN+U+rVV10 (a full calculation may find another magnetic order, and a gap that differs by about 1 eV).", "The magnetic order is undecided, since the lowest states are too close to rank with confidence.", "Occupations of the d shells' natural orbitals, out of 1 for each spin, with U = 2.5 eV on Fe: Fe, majority 1.00 × 3, 0.99 × 2 and minority 0.99, 0.11, 0.10, 0.07, 0.05.", "The electrons with a U may settle in several states, and this is the lowest that a search found in this cell. The orbitals with a U have less symmetry than the starting structure, and the atoms were free to follow.", "The band gap is direct, at the zone-boundary point k = (0.5, 0.5, −0.5). The conduction bands are as low at Γ, to within 0.01 eV. Here k is in the reciprocal axes of the conventional cell."]}, "run_times": {"relaxation_and_ground_state": ["The learned potential PET-OMat, first guess at the structure, which DFT may not use (14 atoms): 7 s on 4 vCPUs (Intel Xeon).", "r²SCAN+U+rVV10 single point, 10 runs (14 atoms): from 13 s (3×3×3 k-mesh, light settings) to 52 s (24 k-points, spin-polarised) on 4 vCPUs, summing to 4.7 min.", "r²SCAN+U+rVV10 single point, 13 runs (spin-polarised): from 5 s (14 atoms, 18 k-points, light settings) to 67 s (14 atoms, 96 k-points) on 16 vCPUs, summing to 3.7 min.", "r²SCAN+U+rVV10 search for the lowest filling of the orbitals, 3 runs (14 atoms, 6 k-points, spin-polarised, light settings): 48 s to 8.0 min each on 4 vCPUs, summing to 11 min.", "r²SCAN+U+rVV10 relaxation, 2 runs (14 atoms, 24 k-points, spin-polarised): 11 s (2 steps) and 46 s (7 steps) on 16 vCPUs.", "r²SCAN+U+rVV10 single point with band energies, 2 runs (14 atoms, 96 k-points, spin-polarised): 62 s (bands at 43 k-points) and 1.8 min (bands at 132 k-points) on 16 vCPUs (Intel Xeon).", "Together these used 3.1 vCPU-hours."]}}